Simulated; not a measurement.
{"formula": "Sr2UZrO6", "space_group": "P2_1/c", "property": "electric field gradients and quadrupole couplings", "method": {"name": "r²SCAN+U (U = 1 eV on uranium)", "program": "dft", "known_error": "In our tests on 74 crystals, none a known magnet or with a U, 83 quadrupole couplings lay typically 10% from the measured ones, but small ones can be far off, and in four salts with nearly degenerate d orbitals Fe's Mössbauer splittings were mostly 1.6 to 3 times too large."}, "notes": ["The gradients are for atoms at rest. Vzz is the tensor's principal value of largest size. A coupling is the size of eQVzz/h, for the isotope's tabulated quadrupole moment Q (Stone, IAEA, INDC(NDS)-0833, 2021). A site's number counts its element's sites in the structure's order.", "Spin–orbit coupling is left out, which can move the gradients at and beside U. In our tests it moved some heavy elements' by next to nothing, and Bi's in Bi₂Se₃ by over half.", "The gradients are those of the magnetic state, whose order, uneven filling of the orbitals or slight distortion can give a site a gradient or an asymmetry that the structure's symmetry forbids. Where it makes a site's atoms differ, the largest is given. An NQR line leaves out the hyperfine field of that order, which would split it.", "The remaining notes are on the crystal's structure and ground state.", "The ground state's moments on uranium are the spins alone, without the orbital moments that spin–orbit coupling brings. The real moments on uranium, and their order, may be quite different, or they may vanish.", "In our tests on UO₂, CeO₂ and CeF₃, the gap in r²SCAN+U was about 1 to 3 eV too narrow (against the measured gaps in Chen and Kaltsoyannis, J. Phys. Chem. C 126, 11426, 2022; Lukens et al., Chemical Science, 2023; and Itoh et al., Journal of Luminescence, 2009).", "With spin–orbit coupling a gap in r²SCAN+U is usually too narrow, so it needn't be nearer the real one than the gap without.", "r²SCAN+U can choose the wrong magnetic order, or give one to a crystal that really has none."], "caution": "The crystal's structure or ground state is in some doubt; see the notes after the results.", "structure": {"cell": {"a": 5.93, "b": 6.008, "c": 10.303, "beta": 125.22}, "sites": [["Sr", "4e", 0.2594, 0.0405, 0.7502], ["U", "2a", 0, 0, 0], ["Zr", "2d", 0.5, 0, 0.5], ["O", "4e", 0.1642, 0.0321, 0.2591], ["O", "4e", 0.2636, 0.6992, 0.0487], ["O", "4e", 0.3547, 0.2131, 0.0497]], "relaxed_in": "r²SCAN+U (U = 1 eV on uranium)", "starting_structure": "a calculated one from the Alexandria database"}, "values": {"sites": {"Sr": {"Vzz_1e21_V_per_m2": -5.32, "asymmetry": 0.13, "isotope": "87Sr", "quadrupole_coupling_size_MHz": 39.3, "highest_NQR_line_MHz": 6.53}, "U": {"Vzz_1e21_V_per_m2": null}, "Zr": {"Vzz_1e21_V_per_m2": 1.79, "asymmetry": 0.46, "isotope": "91Zr", "quadrupole_coupling_size_MHz": 7.64, "highest_NQR_line_MHz": 2.21}, "O1": {"Vzz_1e21_V_per_m2": -0.79, "asymmetry": 0.62, "Vzz_axis": "towards a neighbouring U", "isotope": "17O", "quadrupole_coupling_size_MHz": 0.49, "highest_NQR_line_MHz": 0.138}, "O2": {"Vzz_1e21_V_per_m2": 1.34, "asymmetry": 0.67, "Vzz_axis": "at 86° to its shortest bond (to Zr)", "isotope": "17O", "quadrupole_coupling_size_MHz": 0.832, "highest_NQR_line_MHz": 0.232}, "O3": {"Vzz_1e21_V_per_m2": 1.61, "asymmetry": 0.19, "Vzz_axis": "at 88° to its shortest bond (to Zr)", "isotope": "17O", "quadrupole_coupling_size_MHz": 0.994, "highest_NQR_line_MHz": 0.296}}}, "ground_state": {"method": "r²SCAN+U", "program": "dft", "energy_above_hull_meV_per_atom": 27, "magnetic_order": "antiferromagnetic", "kind_of_order_is_decided_in_this_method": false}, "notes_on_the_results": {"notes": ["In 10²¹ V/m², Vzz comes out as −9.7 (asymmetry 0.66) at U. That isn't given as a value, since the f shell may be partly filled, and this calculation can't be relied on for which of its orbitals are filled.", "By Löwdin's projections, O1's p orbital along the axis of Vzz holds 1.63 electrons, and the two across it 1.66 each on average; O2's p orbital along the axis of Vzz holds 1.65 electrons, and the two across it 1.65 each on average; O3's p orbital along the axis of Vzz holds 1.65 electrons, and the two across it 1.65 each on average. These counts move charge from anions to cations, so they compare only between sites with like neighbours, and to about 0.03 electron. In our tests an imbalance of under 0.2 electron followed the gradient poorly.", "The remaining notes are on the crystal's structure and ground state.", "The magnetic order is undecided, since the lowest states are too close to rank with confidence.", "The gap depends on the order: in r²SCAN+U and on the same k-points, another state, with a net moment of 2.0 μB per formula unit, has a gap that is 0.12 eV narrower.", "The electrons with a U may settle in several states, and this is the lowest that a search found in this cell."]}, "run_times": {"this_property": ["r²SCAN+U single point with electric field gradients (20 atoms, 140 k-points, spin-polarised): 90 s on 16 vCPUs (Intel Xeon).", "r²SCAN+U single point (20 atoms, 140 k-points, spin-polarised): 57 s on 16 vCPUs (Intel Xeon).", "Together these used 39 vCPU-minutes."]}}